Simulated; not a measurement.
{"formula": "TbVO4", "space_group": "I4_1/amd", "property": "relaxed structure and ground state", "method": {"name": "BEEF-vdW", "program": "VASP 6.6.1", "in_general": "The crystal is relaxed with density functional theory in VASP, a plane-wave PAW code, using BEEF-vdW, a nonlocal van der Waals functional that was trained on molecules, solids and surfaces, with spin. DFT starts from a learned potential's guess (PET-MAD or PET-OMat) where that lies near the starting structure, and from the starting structure too where the guess goes far. A few collinear magnetic orders are tried wherever a moment survives, and the relaxation keeps the starting symmetry unless such an order lowers it. All this is at 0 K, for perfectly ordered crystals, without zero-point energy, spin–orbit coupling or a Hubbard U. VASP gives the energies, forces and stresses, and our own optimiser moves the atoms and the cell, with the stress corrected for the finite cutoff.", "caveats": ["Holding 4f in the core can leave false steps in formation energy against La and Lu, which keep it in the valence. We haven't measured them in BEEF-vdW. A frozen 4f shell overstates the lanthanides' contraction. In our r²SCAN tests against measured cells, insulators' volumes were typically 2% too large with Pr or Nd and 1 to 2% too small with Dy to Tm, against 0.5% too large with Y, La or Lu.", "Tb's filled 4f level can really lie above the anions' bands, and narrow the gap greatly. Tb₂O₃'s measured optical gap is 3.8 eV (quoted by Gillen et al., arXiv:1208.0503), while in our test HSE06 gave 5.1 with that shell frozen.", "Our PAW files hold the 4f electrons of Tb in the core, as those of a trivalent ion, so its 4f moments and levels are left out unless a method treats that shell by name."]}, "notes": ["Tb is calculated as trivalent, with its 4f electrons held in the core, so their moment and levels are left out."], "structure": {"origin_choice": 2, "cell": {"a": 7.251, "c": 6.361}, "sites": [["Tb", "4a", 0, 0.75, 0.125], ["V", "4b", 0, 0.25, 0.375], ["O", "16h", 0, 0.0671, 0.2021]], "relaxed_in": "BEEF-vdW", "starting_structure": "a measured one from the Crystallography Open Database", "before_relaxation": {"space_group": "I4_1/amd", "origin_choice": 2, "cell": {"a": 7.177, "c": 6.329}, "sites": [["Tb", "4a", 0, 0.75, 0.125], ["V", "4b", 0, 0.25, 0.375], ["O", "16h", 0, 0.065, 0.201]]}}, "values": {"volume_Å3_per_atom": 13.94, "density_g_per_cm3": 5.44, "formation_energy_eV_per_atom": -3.07, "band_gap_eV": 2.92, "least_direct_gap_eV": 2.92, "magnetic_order_without_4f_moments": "none"}, "measured": ["Measured at an unlisted temperature: a = 7.177 Å and c = 6.329 Å (Fuess and Kallel, Journal of Solid State Chemistry 5, 11, 1972; COD 1526059). The relaxed volume is 2.6% larger. In the measured cell, the relaxed fractional coordinates put every atom within 0.02 Å of its measured place."], "notes_on_the_results": {"notes": ["Relaxed TbVO₄: space group I4_1/amd, 12 atoms in the primitive cell, 13.94 Å³ per atom, 5.44 g/cm³", "Neighbours: Tb has 8 O (4 at 2.35 and 4 at 2.47 Å) [distorted TbO₈ triangular dodecahedron]. V has 4 O at 1.72 Å [VO₄ tetrahedron, angles 101 to 114°]. O has 1 V at 1.72 Å and 2 Tb at 2.35 and 2.47 Å. The shortest Tb–V distance is 3.18 Å, Tb–Tb 3.96 Å and V–V 3.96 Å.", "Formation energy: −3.070 eV per atom, from hcp Tb (space group P6_3/mmc), bcc V (space group Im-3m) and O₂ molecules.", "Holding 4f in the core can leave false steps in formation energy against La and Lu, which keep it in the valence. We haven't measured them in BEEF-vdW. A frozen 4f shell overstates the lanthanides' contraction. In our r²SCAN tests against measured cells, insulators' volumes were typically 2% too large with Pr or Nd and 1 to 2% too small with Dy to Tm, against 0.5% too large with Y, La or Lu. Tb's filled 4f level can really lie above the anions' bands, and narrow the gap greatly. Tb₂O₃'s measured optical gap is 3.8 eV (quoted by Gillen et al., arXiv:1208.0503), while in our test HSE06 gave 5.1 with that shell frozen.", "Magnetism: no moments survive from a start with parallel spins. Tb's 4f moment is left out, since its 4f electrons are held in the core.", "Band gap (BEEF-vdW): 2.92 eV, direct, at Γ."]}, "run_times": {"this_calculation": ["VASP, BEEF-vdW single point, 2 runs (12 atoms): 59 s (3×3×3 k-mesh, spin-polarised, light settings) and 88 s (5×5×5 k-mesh) on 16 vCPUs (AMD EPYC).", "The learned potential PET-OMat, finite-difference Hessian to precondition DFT's relaxation (12 atoms): 12 s on 4 vCPUs (AMD EPYC).", "VASP, BEEF-vdW relaxation (12 atoms, 3×3×3 k-mesh, 3 steps): 77 s on 16 vCPUs (AMD EPYC).", "VASP, BEEF-vdW single point with band energies (12 atoms, 4×4×4 k-mesh, bands at 79 k-points): 2.5 min on 16 vCPUs (AMD EPYC).", "Together these used 1.7 vCPU-hours."]}}